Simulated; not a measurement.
{"formula": "HgGaSCl", "space_group": "P3m1", "property": "relaxed structure and formation energy", "method": {"name": "r²SCAN+rVV10", "program": "our DFT code", "known_error": "On layered crystals in our tests, it missed measured formation enthalpies by 0.08 eV per atom and volumes by 1.9% on average. Its competing phases and elements may have used any of our builds. Put on one zero, their energies agreed within 0.13 meV per atom in nine of ten, but about one magnetic run in fifty ended in another state."}, "notes": ["A learned potential took the relaxation's first steps, and DFT finished it. No distortion of lower symmetry was looked for, except any that an order of spins or orbitals brings, so the crystal may be unstable against one.", "The values with spin–orbit coupling rest on a further run, with no atom moved. All the others leave it out. In our tests on six compounds, our DFT code and VASP differed by 0.01 eV per atom on average in the coupling's effect on the formation energy.", "The hull is built from a list of measured and predicted phases of these elements, in the same method. Most of those were relaxed by a learned potential and then loosely by DFT, which in a few left the potential's cell as it was.", "Our list of phases has no other structure of this formula, so none was compared.", "Without spin–orbit coupling, a narrow gap in r²SCAN+rVV10 of a compound of Sb, Te, Hg or Tl can be too wide as well as too narrow."], "caution": "Some of these results are doubtful; see the notes after them.", "values": {"formation_energy_eV_per_atom": -0.762, "energy_above_hull_meV_per_atom": 57, "cohesive_energy_eV_per_atom": 2.8, "band_gap_eV": 1.18, "gap_is_direct": false, "least_direct_gap_eV": 1.95, "density_g_per_cm3": 5.5, "volume_Å3_per_atom": 25.52, "magnetic_order": "none", "formation_energy_with_spin_orbit_eV_per_atom": -0.742, "band_gap_with_spin_orbit_eV": 1.18, "least_direct_gap_with_spin_orbit_eV": 1.93, "dimensions_of_bonding": 2, "is_polar": true, "nearest_neighbours_Å": {"Ga–Cl": 2.12, "Ga–S": 2.31, "Hg–Cl": 3.57}, "neighbours": {"Hg": "3 Cl at 3.57 Å [HgCl₃, with angles of 61°]", "Ga": "1 Cl at 2.12 Å and 3 S at 2.31 Å [GaClS₃ tetrahedron, angles 102 to 116°]", "S": "3 Ga at 2.31 Å", "Cl": "1 Ga at 2.12 Å and 3 Hg at 3.57 Å"}, "shortest_distances_of_other_pairs_Å": {"Hg–Hg": 3.6, "Ga–Ga": 3.6, "Hg–S": 3.7}, "lowest_mixture_of_other_formulas": [{"formula": "GaSCl", "space_group": "Pnnm", "share_of_atoms": 0.75, "formation_energy_eV_per_atom": -1.091, "structure_is_by_analogy": true}, {"formula": "Hg", "share_of_atoms": 0.25}], "energy_above_that_mixture_meV_per_atom": 57}, "structure": {"cell": {"a": 3.598, "c": 9.105}, "sites": [["Hg", "1a", 0, 0, 0], ["Ga", "1b", "1/3", "2/3", 0.4478], ["S", "1c", "2/3", "1/3", 0.3368], ["Cl", "1b", "1/3", "2/3", 0.681]], "relaxed_in": "r²SCAN+rVV10", "before_relaxation": {"source": "a calculated one from the Alexandria database", "space_group": "Cm", "cell": {"a": 6.36, "b": 3.671, "c": 10.569, "beta": 100.77}, "sites": [["Hg", "2a", 0, 0, 0], ["Ga", "2a", 0.1966, 0, 0.5624], ["S", "2a", 0.5601, 0, 0.6603], ["Cl", "2a", 0.1324, 0, 0.357]]}}, "notes_on_the_results": {"notes": ["The crystal's relaxation moved far from the starting structure.", "The crystal's relaxation began in space group Cm with 4 atoms in the primitive cell, and ended within 0.03 Å of the higher symmetry of space group P3m1.", "Through its 3 Cl, Hg shares corners with 6 Hg (Hg–Cl–Hg 61°) and 3 Ga. Through its 3 S and 1 Cl, Ga shares corners with 3 Hg and 6 Ga (Ga–S–Ga 102°).", "The strongest bonds, judged by their lengths, form layers, and the shortest contact between those is Hg–S at 3.70 Å.", "The formation energy is relative to solid Hg, α-Ga, orthorhombic S₈ and Cl₂ molecules.", "No moments survive from a start with parallel spins.", "The band gap is indirect, from H to A. The least direct gap lies at M."]}, "run_times": {"relaxation_and_ground_state": ["The learned potential PET-MAD, first guess at the structure, which DFT may not use (4 atoms): 9 s on 4 vCPUs (AMD EPYC).", "Our DFT code, r²SCAN+rVV10 single point, 2 runs (4 atoms): 7 s (72 k-points) and 11 s (100 k-points, spin-polarised) on 4 vCPUs (Intel Xeon).", "Our DFT code, r²SCAN+rVV10 relaxation, 2 runs (4 atoms): 15 s (98 k-points, 6 steps) and 21 s (100 k-points, 9 steps) on 4 vCPUs (Intel Xeon).", "Our DFT code, r²SCAN+rVV10 relaxation (4 atoms, 336 k-points, 6 steps): 15 s on 16 vCPUs (Intel Xeon).", "Our DFT code, r²SCAN+rVV10 single point with band energies, 2 runs (4 atoms, 98 k-points): 10 s (bands at 25 k-points) and 18 s (bands at 165 k-points) on 4 vCPUs (Intel Xeon).", "Our DFT code, r²SCAN+rVV10+SOC single point with band energies (4 atoms, 72 k-points, bands at 10 k-points): 13 s on 4 vCPUs (Intel Xeon).", "Together these used 11 vCPU-minutes."]}}